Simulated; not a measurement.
{"formula": "Hf3Pt3Sb4", "space_group": "I-43d", "property": "refractive index and optical absorption", "method": {"name": "r²SCAN by independent particles, moved to HSE06's gap, without excitons, local fields, phonons or spin–orbit coupling", "program": "dft", "known_error": "In our tests on 54 crystals with direct gaps over 1.2 eV, it missed the refractive index measured below the gap by 3% on average, while Abbe numbers were about a quarter too high, and absorption near the edge was often only half the measured."}, "notes": ["If p, d or f levels of Pt and Sb form a band edge, spin–orbit coupling mixes them, which can brighten a weak or forbidden transition, though not one that parity forbids.", "The onsets share the error of HSE06's gap. In our tests on nine compounds of Pd, Pt or Ir without moments, none an oxide, fluoride or chloride, HSE06 missed the measured gap by 0.3 eV on average, either way.", "Coordinates of k are in the reciprocal axes of the conventional cell."], "caution": "Some of these results are doubtful; see the notes after them.", "structure": {"cell": {"a": 9.402}, "sites": [["Hf", "12a", 0.375, 0, 0.25], ["Pt", "12b", 0.875, 0, 0.25], ["Sb", "16c", 0.0915, 0.0915, 0.0915]], "relaxed_in": "r²SCAN", "starting_structure": "a calculated one from the Open Quantum Materials Database"}, "values": {"refractive_index_at_long_wavelengths": 4.76, "electronic_permittivity": 22.6, "refractive_index_at_589_nm": 6.57, "abbe_number": null, "onset_of_direct_absorption_at_1_per_μm_eV": 1.5, "onset_above_band_gap_eV": 0.33, "onset_of_direct_absorption_at_10_per_μm_eV": 1.58, "direct_absorption_at_589_nm_per_μm": 47, "efficiency_of_an_ideal_solar_cell_0.5_μm_thick_by_direct_absorption_percent": 23.0}, "ground_state": {"method": "r²SCAN", "program": "dft", "energy_above_hull_meV_per_atom": 100, "magnetic_order": "none"}, "notes_on_the_results": {"notes": ["Every transition is moved up by 0.22 eV, which makes the least direct gap 1.49 eV, as in HSE06. The band gap in HSE06 is 1.16 eV, and without phonons nothing is absorbed between the two.", "The transition across r²SCAN's least direct gap, at a point near k = (0.38, 0, 0), is weak: its Kane energy 2|p|²/m is 0.24 eV, as a mean over polarisations. That is summed over the 2 transitions within about 0.03 eV of the lowest. The first transition at that point whose mean Kane energy is 1 eV or more lies 0.21 eV higher. But absorption is strong just above that gap, so the transition across the least direct gap doesn't describe the edge.", "Up to 8 eV, the mean ε₂, smoothed by 0.1 eV, has peaks of 24 at 1.7 eV and 33 at 2.4 eV.", "Light of 589 nm lies above the direct gap, so the index there is the real part of a complex one, which we haven't tested and which can change fast with the wavelength. The index doesn't rise from 656 nm to 486, where it is 5.74 and 4.85, so it has no Abbe number.", "Sunlight (AM1.5G) offers 41.9 mA/cm² above the band gap of 1.16 eV, of which a film 500 nm thick on a mirror, with no reflection at its front, absorbs 29.1 by direct transitions. With only the radiative loss of a perfect absorber with that gap, a film's efficiency would be 23.0%. With so indirect a gap a real film also absorbs with a phonon's help, as silicon does, and could be far more efficient.", "Spin–orbit coupling, which is left out, narrows the least direct gap by 0.15 eV, and may move the onsets by as much.", "The remaining notes are on the crystal's structure and ground state.", "Without spin–orbit coupling, a narrow gap in r²SCAN of a compound of Sb, Te, Hg or Tl can be too wide as well as too narrow."]}, "run_times": {"this_property": ["HSE06 single point with band energies (20 atoms, 32 k-points, bands at 3 k-points): 2.2 min on 32 vCPUs (Intel Xeon).", "r²SCAN single point with independent-particle optics (20 atoms, 5×5×5 k-mesh, 332 bands, k·p interpolation between the k-points): 3.5 min on 4 vCPUs (Intel Xeon).", "r²SCAN single point with independent-particle optics (20 atoms, 5×5×5 k-mesh, 1 k-point for the optics, 89 empty bands): 2.6 min on 4 vCPUs (Intel Xeon).", "Together these used 95 vCPU-minutes."]}}